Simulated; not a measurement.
{"material": "amorphous SiO₂/largely crystalline HfO₂ with an oxide layer of 75% B and 25% Ba", "family": "dipole layers between amorphous silica and largely crystalline hafnia", "design": {"dopant": "B", "codopant": "Ba", "share": 25}, "added_cations_1e14_per_cm2": {"B": 5.44, "Ba": 1.81}, "method": "Learned potentials made this structure. NEP89 quenched the two films, and PET-MAD relaxed them, and then, with every mass set to 25 u, melted the middle of the stack at 5000 K, held it at 3200 K for 4.5 ps, cooled it to 1400 K in 9 ps and then to 100 K, and relaxed it. r²SCAN at 500 eV (PAW, Γ point, dipole correction) then relaxed it for up to 12 steps, towards 0.12 eV/Å. Atoms tagged 0 stayed where the potentials put them, and those tagged 2 moved as one body. The undoped stacks' and crystalline oxides' values were calculated beforehand in the DFT code, with the same PAW files. A threshold shift is the vacuum step of a blank, which is the same stack with a layer of HfO₂, less this stack's.", "check_against_measurements": "This method missed its check: for six elements, differences between mean shifts were 0.32 V off, where 0.25 was allowed and predicting no change gives 0.44. That supports a large change's direction, and not its size. The other quantities are unchecked. No measured shift was compared for B. No measured shift was compared for Ba.", "limits": "There is no silicon channel, gate metal or fixed charge, and the layer was put at the interface by hand. The potentials have no explicit long-range electrostatics. PET-MAD's energies favour large dipoles more than r²SCAN's do, so it probably exaggerates differences between layers. The slab's free faces can set its gap. The melt's height is fixed by an assumed volume for each oxide, which the added thickness mostly repeats.", "note": "This is one small glass. Its step scatters from glass to glass by 0.6 to 1.2 V, depending on the layer, so only the mean of many is a prediction. A state's shares are as the DFT code divides it among the atoms, and another division would give other shares.", "zero_of_the_shifts": "The blank only adds HfO₂ to HfO₂, which should shift nothing, yet its vacuum step lies 0.26 ± 0.05 V from that of the stack with no layer, for an unknown cause. So the zero of these shifts is unsure by about that much, and those from the blank were mostly more negative than the measured ones.", "threshold_shift_of_all_cells_V": {"mean": -0.662, "standard_error": 0.083, "cells": 128, "mean_from_the_stack_with_no_layer": -0.397}, "r2SCAN": {"vacuum_step_hafnia_less_silica_eV": -0.735, "slab_gap_eV": 3.781, "highest_filled_state_shares": {"O": 0.93, "Si": 0.0, "Hf": 0.01, "B": 0.04, "Ba": 0.03}, "lowest_empty_state_shares": {"O": 0.4, "Si": 0.0, "Hf": 0.6, "B": 0.0, "Ba": 0.0}, "threshold_shift_V": -0.925, "largest_force_left_eV_per_angstrom": 0.105, "dopants": {"B": {"effective_coordination_number": 2.77, "oxygen_bond_angstrom": 1.351, "share_of_its_oxygens_on_Si": 0.12, "share_of_its_oxygens_on_Hf": 0.69}, "Ba": {"effective_coordination_number": 4.41, "oxygen_bond_angstrom": 2.643, "share_of_its_oxygens_on_Si": 0.3, "share_of_its_oxygens_on_Hf": 0.4}}, "Si_O_Si_bridges": 46, "oxygens_on_one_Si": 4, "O_O_bonds": 0}, "structure_from_the_learned_potentials": {"cell_angstrom": [10.5, 10.5, 29.0], "elements": "O O O O O O Si O O O O Si O Si O O O O O O Si Si O O O Si O O Si Si O O Si O O O Si Si O O O Si O Si O Si O O O O O Si Si Si O O Si Si O Si O Si O Si O O O Si O O O Si O Hf Hf O O Hf O Hf Hf O O Hf O O Hf O O O O O Hf Hf Hf O O O O O O Hf O Hf O O O Hf O Hf O Hf Hf Hf O O Hf O O O O O O Hf O O O O O O O O Hf O O O Hf Hf O O Hf Hf O O O B O O O O B Ba B O O O B O B O Ba O B", "tags": "0111001010010010101010111001010000101100101101000110011100100100110111011222112211222222211111112221222212221112211111212111122211211221212221111111111111111111111", "positions_angstrom": [[5.513, 0.102, 5.618], [9.624, 0.644, 9.9], [0.044, 6.558, 12.078], [6.105, 6.948, 10.462], [1.048, 9.253, 6.381], [4.401, 6.578, 8.506], [4.351, 3.525, 9.751], [0.268, 1.223, 5.576], [5.48, 0.575, 12.809], [9.171, 1.807, 7.563], [7.974, 6.078, 5.448], [4.115, 1.035, 13.605], [6.774, 4.021, 6.427], [9.333, 6.546, 8.19], [8.055, 0.464, 12.11], [2.059, 8.61, 8.695], [9.426, 8.865, 11.222], [5.366, 3.629, 8.508], [9.378, 6.639, 9.78], [2.837, 3.448, 9.068], [5.122, 7.686, 9.436], [8.251, 4.642, 6.227], [4.169, 4.546, 11.067], [8.057, 6.722, 12.087], [6.085, 3.981, 12.937], [6.03, 10.327, 8.632], [4.247, 4.987, 6.464], [6.365, 0.12, 10.177], [10.263, 1.562, 8.715], [2.521, 8.512, 10.221], [8.074, 7.434, 7.635], [4.642, 2.486, 6.209], [9.298, 1.867, 5.943], [9.106, 3.44, 5.505], [0.121, 0.481, 12.36], [2.879, 0.58, 6.117], [6.528, 10.414, 11.778], [1.55, 5.983, 11.833], [4.71, 0.629, 8.091], [7.489, 8.835, 5.522], [2.751, 0.336, 13.056], [4.408, 0.924, 6.501], [2.205, 7.064, 10.855], [1.692, 0.551, 11.877], [7.22, 0.104, 7.578], [4.86, 3.409, 12.12], [5.75, 8.758, 8.395], [9.016, 5.047, 7.616], [2.831, 7.26, 6.561], [1.917, 1.951, 11.092], [1.822, 9.761, 10.925], [1.318, 0.357, 6.497], [1.547, 7.996, 7.287], [1.611, 3.255, 10.157], [3.928, 2.602, 13.214], [1.324, 4.54, 11.106], [7.268, 7.373, 6.202], [4.265, 6.544, 6.884], [6.565, 8.865, 12.151], [5.257, 3.793, 6.896], [1.049, 0.831, 8.034], [6.51, 7.261, 12.016], [5.643, 7.14, 6.242], [7.098, 10.354, 5.966], [5.0, 2.402, 10.779], [4.122, 8.614, 10.328], [0.276, 7.023, 7.57], [9.43, 10.479, 11.358], [3.758, 5.1, 14.836], [0.239, 2.967, 9.361], [8.124, 0.929, 5.304], [9.341, 7.252, 11.267], [9.435, 1.644, 19.226], [0.418, 1.864, 23.265], [0.418, 7.119, 23.263], [5.67, 3.017, 23.686], [7.715, 7.289, 17.643], [5.629, 3.666, 18.232], [9.172, 8.268, 23.688], [9.169, 9.704, 22.159], [0.517, 0.372, 19.569], [9.192, 9.744, 20.039], [2.163, 8.266, 23.689], [7.418, 7.12, 23.268], [7.417, 0.615, 21.678], [3.917, 0.614, 21.676], [2.168, 4.453, 22.166], [5.668, 8.268, 23.696], [9.168, 5.826, 23.636], [5.676, 4.738, 20.025], [8.01, 10.03, 17.754], [5.664, 7.287, 19.558], [5.69, 5.271, 14.61], [1.713, 8.052, 16.895], [7.53, 0.459, 19.44], [9.824, 6.383, 14.89], [7.421, 3.341, 21.872], [3.918, 5.866, 21.681], [0.421, 5.857, 21.684], [8.348, 2.75, 16.423], [0.42, 3.332, 21.874], [3.917, 7.117, 23.268], [5.665, 0.577, 23.633], [2.167, 9.702, 22.158], [4.033, 0.145, 17.489], [0.418, 8.581, 21.865], [2.171, 5.824, 23.638], [5.67, 4.457, 22.162], [2.193, 2.849, 16.42], [3.848, 0.522, 19.41], [9.092, 7.115, 19.811], [5.668, 9.705, 22.164], [9.172, 4.455, 22.165], [7.286, 6.184, 19.536], [3.925, 4.861, 18.006], [9.089, 4.556, 20.044], [2.37, 3.52, 18.384], [5.668, 10.267, 19.944], [2.166, 3.014, 23.694], [5.981, 3.419, 16.206], [3.918, 3.34, 21.877], [0.327, 4.106, 18.187], [2.134, 4.905, 19.961], [3.987, 6.289, 19.493], [2.18, 6.745, 15.491], [9.167, 0.574, 23.632], [3.919, 8.588, 21.879], [0.417, 0.608, 21.68], [7.615, 4.531, 15.028], [1.848, 1.775, 19.162], [7.417, 5.867, 21.684], [4.166, 2.482, 18.967], [9.318, 8.469, 18.257], [9.168, 3.016, 23.691], [5.666, 5.826, 23.636], [5.632, 6.656, 13.172], [7.418, 1.871, 23.261], [0.198, 5.73, 19.543], [7.417, 8.588, 21.877], [2.167, 0.572, 23.63], [3.917, 1.867, 23.262], [8.888, 3.315, 18.345], [2.278, 9.896, 20.094], [0.305, 6.948, 18.011], [7.918, 7.805, 15.336], [1.257, 2.511, 15.638], [4.272, 0.665, 15.164], [0.525, 9.638, 18.032], [2.141, 5.763, 13.287], [2.893, 7.511, 18.434], [7.162, 7.219, 16.367], [8.735, 0.195, 15.392], [7.335, 3.551, 15.907], [6.008, 6.594, 16.111], [10.046, 8.462, 16.088], [0.32, 2.206, 14.869], [9.326, 7.471, 15.398], [7.415, 4.745, 18.096], [2.701, 5.902, 14.582], [2.636, 9.571, 15.94], [9.583, 4.43, 13.575], [6.998, 2.271, 18.842], [3.628, 10.439, 16.203]]}, "structure_after_r2SCAN": {"cell_angstrom": [10.5, 10.5, 29.0], "elements": "O O O O O O Si O O O O Si O Si O O O O O O Si Si O O O Si O O Si Si O O Si O O O Si Si O O O Si O Si O Si O O O O O Si Si Si O O Si Si O Si O Si O Si O O O Si O O O Si O Hf Hf O O Hf O Hf Hf O O Hf O O Hf O O O O O Hf Hf Hf O O O O O O Hf O Hf O O O Hf O Hf O Hf Hf Hf O O Hf O O O O O O Hf O O O O O O O O Hf O O O Hf Hf O O Hf Hf O O O B O O O O B Ba B O O O B O B O Ba O B", "tags": "0111001010010010101010111001010000101100101101000110011100100100110111011222112211222222211111112221222212221112211111212111122211211221212221111111111111111111111", "positions_angstrom": [[5.513, 0.102, 5.618], [9.646, 0.633, 9.896], [0.102, 6.554, 12.086], [6.171, 6.956, 10.416], [1.048, 9.253, 6.381], [4.401, 6.578, 8.506], [4.344, 3.543, 9.738], [0.268, 1.223, 5.576], [5.528, 0.646, 12.733], [9.171, 1.807, 7.563], [7.974, 6.078, 5.448], [4.178, 1.101, 13.538], [6.774, 4.021, 6.427], [9.333, 6.546, 8.19], [8.107, 0.456, 12.09], [2.059, 8.61, 8.695], [9.488, 8.847, 11.202], [5.366, 3.629, 8.508], [9.405, 6.617, 9.78], [2.837, 3.448, 9.068], [5.14, 7.679, 9.432], [8.251, 4.642, 6.227], [4.187, 4.594, 11.023], [8.096, 6.754, 12.089], [6.103, 3.989, 12.864], [6.03, 10.327, 8.632], [4.247, 4.987, 6.464], [6.401, 0.151, 10.154], [10.263, 1.562, 8.715], [2.547, 8.513, 10.211], [8.074, 7.434, 7.635], [4.642, 2.486, 6.209], [9.298, 1.867, 5.943], [9.106, 3.44, 5.505], [0.157, 0.456, 12.369], [2.879, 0.58, 6.117], [6.573, 10.438, 11.749], [1.607, 5.984, 11.795], [4.71, 0.629, 8.091], [7.489, 8.835, 5.522], [2.821, 0.354, 13.037], [4.408, 0.924, 6.501], [2.222, 7.046, 10.783], [1.731, 0.542, 11.883], [7.22, 0.104, 7.578], [4.856, 3.45, 12.076], [5.75, 8.758, 8.395], [9.016, 5.047, 7.616], [2.831, 7.26, 6.561], [1.907, 1.94, 11.083], [1.854, 9.75, 10.935], [1.318, 0.357, 6.497], [1.547, 7.996, 7.287], [1.611, 3.244, 10.15], [3.906, 2.657, 13.153], [1.345, 4.527, 11.104], [7.268, 7.373, 6.202], [4.265, 6.544, 6.884], [6.584, 8.891, 12.109], [5.257, 3.793, 6.896], [1.049, 0.831, 8.034], [6.559, 7.288, 11.972], [5.643, 7.14, 6.242], [7.098, 10.354, 5.966], [4.969, 2.416, 10.755], [4.146, 8.604, 10.332], [0.276, 7.023, 7.57], [9.477, 10.457, 11.348], [3.903, 5.121, 14.76], [0.237, 2.971, 9.35], [8.124, 0.929, 5.304], [9.39, 7.231, 11.271], [9.746, 1.773, 18.984], [0.713, 2.016, 23.094], [0.714, 7.271, 23.093], [5.966, 3.169, 23.516], [8.007, 7.404, 17.477], [5.934, 3.791, 18.079], [9.467, 8.42, 23.517], [9.464, 9.856, 21.989], [0.812, 0.517, 19.406], [9.482, 9.895, 19.876], [2.459, 8.418, 23.519], [7.713, 7.272, 23.098], [7.713, 0.766, 21.508], [4.213, 0.766, 21.506], [2.464, 4.605, 21.996], [5.964, 8.42, 23.525], [9.464, 5.978, 23.466], [5.99, 4.861, 19.855], [8.271, 10.145, 17.601], [5.957, 7.403, 19.37], [5.846, 5.298, 14.502], [1.969, 8.188, 16.754], [7.824, 0.604, 19.271], [10.145, 6.364, 15.028], [7.717, 3.493, 21.701], [4.214, 6.018, 21.511], [0.717, 6.009, 21.513], [8.68, 2.933, 16.184], [0.715, 3.483, 21.704], [4.213, 7.268, 23.097], [5.961, 0.728, 23.463], [2.463, 9.853, 21.988], [4.305, 0.184, 17.383], [0.714, 8.733, 21.694], [2.466, 5.976, 23.467], [5.965, 4.609, 21.992], [2.558, 2.842, 16.319], [4.139, 0.647, 19.274], [9.38, 7.249, 19.669], [5.963, 9.857, 21.993], [9.467, 4.607, 21.995], [7.584, 6.306, 19.363], [4.229, 4.983, 17.846], [9.389, 4.682, 19.857], [2.683, 3.643, 18.243], [5.97, 10.415, 19.788], [2.462, 3.165, 23.524], [6.278, 3.53, 16.053], [4.214, 3.491, 21.707], [0.645, 4.247, 18.002], [2.432, 5.035, 19.8], [4.278, 6.418, 19.324], [2.49, 6.948, 15.311], [9.463, 0.726, 23.461], [4.215, 8.74, 21.708], [0.713, 0.759, 21.509], [7.822, 4.607, 14.729], [2.16, 1.927, 19.071], [7.713, 6.019, 21.513], [4.483, 2.59, 18.777], [9.59, 8.605, 18.128], [9.464, 3.168, 23.521], [5.962, 5.978, 23.466], [5.64, 6.689, 13.094], [7.714, 2.022, 23.09], [0.498, 5.861, 19.376], [7.713, 8.74, 21.706], [2.462, 0.724, 23.46], [4.213, 2.018, 23.092], [9.204, 3.463, 18.142], [2.561, 10.023, 19.928], [0.58, 7.096, 17.872], [8.227, 7.84, 15.17], [1.644, 2.392, 15.574], [4.439, 0.817, 15.094], [0.79, 9.77, 17.882], [2.252, 5.77, 13.228], [3.154, 7.614, 18.28], [7.455, 7.281, 16.202], [9.038, 0.267, 15.24], [7.614, 3.677, 15.681], [6.307, 6.641, 15.954], [10.324, 8.576, 15.936], [0.698, 2.039, 14.836], [9.625, 7.518, 15.338], [7.724, 4.878, 17.903], [2.906, 5.987, 14.476], [2.774, 9.782, 15.842], [10.066, 4.38, 13.778], [7.322, 2.411, 18.649], [3.824, 10.572, 16.116]]}, "run_times": ["melt and quench of 2 cells with the learned potential PET-MAD, 64 runs (163 atoms): 2,264 to 5,945 s each on 4 vCPUs (AMD EPYC, Intel Xeon).", "r²SCAN relaxation, 128 runs (163 atoms): 100 to 1,123 s each on 16 vCPUs (AMD EPYC, Intel Xeon).", "HSE06 single point, 4 runs (163 atoms): 363 to 443 s each on 16 vCPUs (AMD EPYC)."]}